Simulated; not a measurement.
{"material": "Mo₂N on Ge(110)", "family": "metallic compounds on silicon and germanium", "design": {"semiconductor": "Ge", "face": "(110)", "contact": "Mo2N"}, "name": "Mo₂N on Ge(110)", "semiconductor": "Ge", "semiconductor_face": "(110)", "contact": "Mo2N", "contact_structure": "relaxed from COD 1541975", "contact_space_group": "I4_1/amd", "spin": "none, so any magnetic order is left out", "terminating_element": null, "segregated_element": null, "method": "Periodic cells of alternating semiconductor and contact, each with two interfaces and its own orientation of the contact, which takes the strain. The learned potential PET-MAD chose each cell's endings and arrangement. Our DFT code then relaxed all but the semiconductor's middle in r²SCAN (PAW, 480 eV). A barrier joins r²SCAN's Fermi level to the bulk's HSE06 band edges through the electrostatic potential in that middle, with spin–orbit coupling in the valence edge. It and the interface energy are means of the cell's two interfaces. The interface energy is against the bulk semiconductor and the strained contact, whose strain energy is the learned potential's, at the chemical potentials given, which are in the middle of any range that is left free, and against the pure element for any added atoms. That with no reservoir has each cell at the potentials that favour it least, of those that the two crystals allow. A relaxation has settled once its forces are under 0.12 eV/Å and the next step promises under 0.03 eV, or once they are under 0.35 eV/Å and two steps have gained under 0.03 eV.", "check_against_measurements": {"summary": "This method failed its comparison with measurements on such contacts. Against published barriers of 12 compound contacts on Si and Ge, half of them sputtered nitrides and most with one reading, it was 0.30 eV off (root mean square). The difference between two contacts was 0.36 eV off, which is worse than the 0.26 eV of predicting none, and had the right sign in only 7 of 18 pairs that differ by 0.2 eV or more. Three of the nitrides, including the worst miss, had an amorphous layer at the interface, which the calculation lacks, but it fails without them too. SiGe and interface energies are unchecked. So these values are this method's, and aren't known to be a real contact's.", "properties": {}}, "known_limit": "In the comparison with measurements, six of the seven contacts on Ge whose electron barriers were calculated under 0.35 eV measure 0.49 to 0.60 eV. So a low calculated electron barrier on Ge, or a high one for holes, is probably not a real contact's.", "notes": ["with one cell, the barrier is that of the arrangement found, and another search could give a different one", "every interface is clean and at 0 K; the search lets the outer 3 to 4 Å of each crystal mix, which for a reactive metal can take up most or all of the contact, as that may be only 11 Å thick", "the search is short and can miss the lowest arrangement, and the barriers have no image lowering or band bending", "the k-mesh is shifted to leave out the zone's centre, so states at a band's very edge aren't sampled; a negative barrier means that the Fermi level lies in the band, and its size is rough", "VASP supplied the band edges' small steps from the k-mesh to the true extrema, and the spin–orbit shift"], "caution": "Some of these results are doubtful; see the notes after them.", "electron_barrier_eV": 0.69, "hole_barrier_eV": -0.04, "hse06_band_gap_eV": 0.65, "interface_energy_J_per_m2": 1.02, "interface_energy_with_no_reservoir_J_per_m2": 1.02, "values_are": "means over the cells", "cells_without_a_result": 0, "barrier_standard_error_eV": 0.14, "barrier_standard_error_is": "from the 0.14 eV by which such a contact's cells usually scatter", "chemical_potentials_against_the_elements_eV": {"Ge": 0.0, "Mo": -0.24, "N": -0.48}, "cells": [{"contact_face": "(001)", "contact_strains_percent": [0.0, -5.7], "area_angstrom2": 68.3, "formula": "Ge76Mo64N32", "electron_barrier_eV": 0.69, "hole_barrier_eV": -0.04, "interface_energy_J_per_m2": 1.02, "k_mesh": [6, 2, 1], "largest_force_eV_per_angstrom": 0.122, "relaxation_settled": true, "thickest_mixed_layer_angstrom": 0.0, "contact_atoms": 96, "contact_atoms_over_3.6_angstrom_from_the_semiconductors": 72, "structure_from_the_learned_potential": {"lattice_angstrom": [[0.0, 5.676, 0.0], [-12.04, 0.0, 0.0], [-5.706, -1.312, 42.807]], "species": ["N", "N", "N", "N", "Mo", "Mo", "Mo", "Mo", "Mo", "Mo", "Mo", "Mo", "Mo", "Mo", "Mo", "Mo", "Mo", "Mo", "Mo", "Mo", "N", "N", "N", "N", "Ge", "Ge", "Ge", "Ge", "Ge", "Ge", "Ge", "Ge", "Ge", "Ge", "Ge", "Ge", "Ge", "Ge", "Ge", "Ge", "Ge", "Ge", "Ge", "Ge", "Ge", "Ge", "Ge", "Ge", "Ge", "Ge", "Ge", "Ge", "Ge", "Ge", "Ge", "Ge", "Ge", "Ge", "Ge", "Ge", "Ge", "Ge", "Ge", "Ge", "Ge", "Ge", "Ge", "Ge", "Ge", "Ge", "Ge", "Ge", "Ge", "Ge", "Ge", "Ge", "Ge", "Ge", "Ge", "Ge", "Ge", "Ge", "Ge", "Ge", "Ge", "Ge", "Ge", "Ge", "Ge", "Ge", "Ge", "Ge", "Ge", "Ge", "Ge", "Ge", "Ge", "Ge", "Ge", "Ge", "N", "N", "N", "N", "Mo", "Mo", "Mo", "Mo", "Mo", "Mo", "Mo", "Mo", "Mo", "Mo", "Mo", "Mo", "Mo", "Mo", "Mo", "N", "Mo", "N", "N", "N", "N", "N", "N", "N", "Mo", "Mo", "Mo", "Mo", "Mo", "Mo", "Mo", "Mo", "Mo", "Mo", "Mo", "Mo", "Mo", "Mo", "Mo", "Mo", "N", "N", "N", "N", "N", "N", "N", "N", "Mo", "Mo", "Mo", "Mo", "Mo", "Mo", "Mo", "Mo", "Mo", "Mo", "Mo", "Mo", "Mo", "Mo", "Mo", "Mo", "N", "N", "N", "N"], "cartesian_positions_angstrom": [[-10.861, 3.435, -16.331], [-4.845, 3.433, -16.293], [-1.85, 0.609, -16.289], [-7.83, 0.598, -16.282], [-9.355, 4.861, -16.175], [-0.317, 2.017, -16.144], [-3.351, 4.855, -16.094], [-0.305, 4.879, -16.08], [-6.329, 2.009, -16.053], [-9.35, 2.013, -16.056], [-3.377, 1.997, -15.999], [-6.316, 4.858, -15.991], [-10.87, 3.433, -14.23], [-1.788, 0.568, -14.206], [-10.85, 0.603, -14.203], [-7.866, 0.626, -14.18], [-7.904, 3.415, -14.169], [-1.793, 3.451, -14.153], [-4.764, 0.654, -14.116], [-4.781, 3.386, -14.117], [-9.372, 4.864, -14.097], [-0.318, 2.005, -14.048], [-3.336, 4.865, -13.982], [-6.335, 2.017, -13.92], [-0.264, 4.822, -12.494], [-9.441, 2.08, -12.492], [-3.062, 2.086, -12.394], [-7.152, 4.691, -12.108], [-5.016, 3.603, -11.385], [-0.027, 5.683, -10.241], [-9.994, 1.432, -10.198], [-2.151, 1.31, -10.169], [-7.921, 0.116, -10.039], [-5.885, 1.59, -9.996], [-4.131, 5.501, -9.959], [-0.021, 4.279, -8.139], [-10.022, 2.845, -8.121], [-2.024, 2.775, -8.108], [-7.999, 4.297, -8.055], [-6.015, 2.862, -7.936], [-4.003, 4.213, -7.921], [-2.007, 1.419, -6.02], [-10.033, 1.419, -6.02], [-6.02, 1.419, -6.02], [0.0, 0.0, -6.02], [-8.027, 0.0, -6.02], [-4.013, 0.0, -6.02], [0.0, 4.257, -4.013], [-8.027, 4.257, -4.013], [-4.013, 4.257, -4.013], [-10.033, 2.838, -4.013], [-6.02, 2.838, -4.013], [-2.007, 2.838, -4.013], [-10.033, 1.419, -2.007], [-6.02, 1.419, -2.007], [-2.007, 1.419, -2.007], [-8.027, 0.0, -2.007], [-4.013, 0.0, -2.007], [0.0, 0.0, -2.007], [-8.027, 4.257, 0.0], [-4.013, 4.257, 0.0], [0.0, 4.257, 0.0], [-6.02, 2.838, 0.0], [-2.007, 2.838, 0.0], [-10.033, 2.838, 0.0], [-6.02, 1.419, 2.007], [-2.007, 1.419, 2.007], [-10.033, 1.419, 2.007], [-4.013, 0.0, 2.007], [0.0, 0.0, 2.007], [-8.027, 0.0, 2.007], [-4.013, 4.257, 4.013], [0.0, 4.257, 4.013], [-8.027, 4.257, 4.013], [-2.007, 2.838, 4.013], [-10.033, 2.838, 4.013], [-6.02, 2.838, 4.013], [-2.007, 1.419, 6.02], [-10.033, 1.419, 6.02], [-6.02, 1.419, 6.02], [0.0, 0.0, 6.02], [-8.027, 0.0, 6.02], [-4.013, 0.0, 6.02], [-4.025, 4.214, 7.915], [-2.0, 2.884, 7.912], [-12.063, 4.316, 8.094], [-6.0, 2.778, 8.092], [-8.007, 4.264, 8.136], [-10.054, 2.828, 8.136], [-2.118, 1.583, 9.938], [-3.895, 5.511, 9.945], [-5.877, 1.329, 10.144], [-0.146, 0.084, 10.154], [-7.981, 5.689, 10.219], [-10.081, 1.396, 10.217], [-3.005, 3.543, 11.327], [-4.904, 2.203, 12.315], [-1.129, 4.913, 12.336], [-10.445, 2.158, 12.496], [-7.607, 4.948, 12.498], [-1.503, 2.129, 13.956], [-4.507, 4.979, 13.952], [-7.53, 2.132, 14.063], [-10.519, 4.978, 14.066], [-3.006, 3.552, 14.131], [-2.99, 0.705, 14.134], [-11.985, 3.511, 14.183], [-6.058, 3.594, 14.182], [-6.032, 0.717, 14.16], [-12.012, 0.716, 14.166], [-9.026, 3.554, 14.193], [-9.02, 0.717, 14.24], [-4.468, 2.175, 15.989], [-1.533, 4.933, 15.992], [-10.53, 2.127, 16.07], [-7.509, 4.986, 16.069], [-1.504, 2.131, 16.069], [-4.525, 4.964, 16.068], [-7.519, 2.126, 16.153], [-3.014, 0.707, 16.221], [-10.549, 4.967, 16.157], [-0.014, 3.544, 16.303], [-6.013, 3.544, 16.302], [-9.034, 0.706, 16.33], [-10.542, 2.131, 18.176], [-7.523, 4.97, 18.174], [-4.513, 2.132, 18.126], [-1.51, 4.97, 18.126], [-6.009, 0.713, 18.353], [-3.004, 3.544, 18.332], [-12.036, 0.699, 18.357], [-9.026, 3.547, 18.363], [-9.036, 0.707, 18.429], [-6.019, 3.543, 18.413], [-3.012, 0.71, 18.379], [-0.002, 3.556, 18.415], [-7.518, 2.135, 20.205], [-4.501, 4.976, 20.192], [-1.513, 2.125, 20.195], [-10.538, 4.967, 20.21], [-10.548, 2.129, 20.29], [-7.53, 4.961, 20.286], [-4.517, 2.122, 20.26], [-1.52, 4.973, 20.259], [-9.039, 3.542, 20.492], [-6.022, 0.705, 20.48], [-3.016, 3.543, 20.47], [-0.013, 0.704, 20.486], [-1.509, 2.131, 22.323], [-10.544, 4.967, 22.337], [-7.534, 2.128, 22.322], [-4.518, 4.967, 22.318], [-9.031, 0.706, 22.541], [-6.021, 3.548, 22.518], [-3.002, 0.701, 22.524], [-12.039, 3.54, 22.543], [-0.006, 0.708, 22.607], [-9.041, 3.546, 22.609], [-6.031, 0.702, 22.597], [-3.01, 3.55, 22.6], [-10.537, 2.13, 24.398], [-7.535, 4.969, 24.399], [-4.511, 2.132, 24.374], [-1.506, 4.961, 24.401], [-1.512, 2.13, 24.457], [-10.546, 4.955, 24.473], [-7.54, 2.118, 24.444], [-4.524, 4.96, 24.453], [-0.009, 3.538, 24.678], [-9.046, 0.704, 24.672], [-6.038, 3.536, 24.629], [-3.016, 0.704, 24.641]]}, "structure_relaxed_in_r2scan": {"lattice_angstrom": [[0.0, 5.676, 0.0], [-12.04, 0.0, 0.0], [-5.736, -1.314, 42.933]], "species": ["N", "N", "N", "N", "Mo", "Mo", "Mo", "Mo", "Mo", "Mo", "Mo", "Mo", "Mo", "Mo", "Mo", "Mo", "Mo", "Mo", "Mo", "Mo", "N", "N", "N", "N", "Ge", "Ge", "Ge", "Ge", "Ge", "Ge", "Ge", "Ge", "Ge", "Ge", "Ge", "Ge", "Ge", "Ge", "Ge", "Ge", "Ge", "Ge", "Ge", "Ge", "Ge", "Ge", "Ge", "Ge", "Ge", "Ge", "Ge", "Ge", "Ge", "Ge", "Ge", "Ge", "Ge", "Ge", "Ge", "Ge", "Ge", "Ge", "Ge", "Ge", "Ge", "Ge", "Ge", "Ge", "Ge", "Ge", "Ge", "Ge", "Ge", "Ge", "Ge", "Ge", "Ge", "Ge", "Ge", "Ge", "Ge", "Ge", "Ge", "Ge", "Ge", "Ge", "Ge", "Ge", "Ge", "Ge", "Ge", "Ge", "Ge", "Ge", "Ge", "Ge", "Ge", "Ge", "Ge", "Ge", "N", "N", "N", "N", "Mo", "Mo", "Mo", "Mo", "Mo", "Mo", "Mo", "Mo", "Mo", "Mo", "Mo", "Mo", "Mo", "Mo", "Mo", "N", "Mo", "N", "N", "N", "N", "N", "N", "N", "Mo", "Mo", "Mo", "Mo", "Mo", "Mo", "Mo", "Mo", "Mo", "Mo", "Mo", "Mo", "Mo", "Mo", "Mo", "Mo", "N", "N", "N", "N", "N", "N", "N", "N", "Mo", "Mo", "Mo", "Mo", "Mo", "Mo", "Mo", "Mo", "Mo", "Mo", "Mo", "Mo", "Mo", "Mo", "Mo", "Mo", "N", "N", "N", "N"], "cartesian_positions_angstrom": [[-10.831, 3.428, -16.428], [-4.818, 3.423, -16.354], [-1.812, 0.596, -16.358], [-7.797, 0.593, -16.336], [-9.333, 4.849, -16.294], [-0.29, 2.033, -16.223], [-3.293, 4.837, -16.134], [-0.275, 4.886, -16.123], [-6.327, 2.013, -16.07], [-9.319, 2.005, -16.097], [-3.368, 1.981, -16.019], [-6.269, 4.861, -15.986], [-10.86, 3.427, -14.302], [-1.773, 0.57, -14.242], [-10.825, 0.584, -14.296], [-7.798, 0.648, -14.195], [-7.881, 3.42, -14.225], [-1.761, 3.458, -14.225], [-4.749, 0.628, -14.214], [-4.748, 3.386, -14.135], [-9.332, 4.869, -14.245], [-0.304, 2.002, -14.156], [-3.317, 4.869, -14.027], [-6.278, 2.025, -13.938], [-0.202, 4.806, -12.498], [-9.453, 2.116, -12.492], [-2.968, 2.161, -12.342], [-7.28, 4.65, -12.058], [-5.083, 3.594, -11.419], [-0.011, 5.684, -10.201], [-9.996, 1.46, -10.162], [-2.167, 1.277, -10.128], [-7.924, 0.143, -10.003], [-5.86, 1.584, -9.999], [-4.148, 5.462, -9.978], [-0.027, 4.273, -8.118], [-10.022, 2.863, -8.098], [-2.035, 2.778, -8.095], [-7.99, 4.294, -8.042], [-6.012, 2.852, -7.936], [-4.016, 4.212, -7.917], [-2.007, 1.419, -6.02], [-10.033, 1.419, -6.02], [-6.02, 1.419, -6.02], [0.0, 0.0, -6.02], [-8.027, 0.0, -6.02], [-4.013, 0.0, -6.02], [0.0, 4.257, -4.013], [-8.027, 4.257, -4.013], [-4.013, 4.257, -4.013], [-10.033, 2.838, -4.013], [-6.02, 2.838, -4.013], [-2.007, 2.838, -4.013], [-10.033, 1.419, -2.007], [-6.02, 1.419, -2.007], [-2.007, 1.419, -2.007], [-8.027, 0.0, -2.007], [-4.013, 0.0, -2.007], [0.0, 0.0, -2.007], [-8.027, 4.257, 0.0], [-4.013, 4.257, 0.0], [0.0, 4.257, 0.0], [-6.02, 2.838, 0.0], [-2.007, 2.838, 0.0], [-10.033, 2.838, 0.0], [-6.02, 1.419, 2.007], [-2.007, 1.419, 2.007], [-10.033, 1.419, 2.007], [-4.013, 0.0, 2.007], [0.0, 0.0, 2.007], [-8.027, 0.0, 2.007], [-4.013, 4.257, 4.013], [0.0, 4.257, 4.013], [-8.027, 4.257, 4.013], [-2.007, 2.838, 4.013], [-10.033, 2.838, 4.013], [-6.02, 2.838, 4.013], [-2.007, 1.419, 6.02], [-10.033, 1.419, 6.02], [-6.02, 1.419, 6.02], [0.0, 0.0, 6.02], [-8.027, 0.0, 6.02], [-4.013, 0.0, 6.02], [-4.012, 4.222, 7.918], [-2.008, 2.872, 7.918], [-12.071, 4.309, 8.075], [-5.99, 2.785, 8.076], [-8.006, 4.254, 8.114], [-10.055, 2.842, 8.113], [-2.144, 1.597, 9.969], [-3.877, 5.497, 9.969], [-5.885, 1.294, 10.097], [-0.135, 0.125, 10.094], [-8.001, 5.668, 10.187], [-10.061, 1.429, 10.185], [-3.009, 3.548, 11.372], [-5.076, 2.326, 12.229], [-0.944, 4.77, 12.228], [-10.41, 2.192, 12.507], [-7.665, 4.896, 12.505], [-1.539, 2.11, 14.002], [-4.498, 4.98, 14.002], [-7.526, 2.129, 14.211], [-10.548, 4.963, 14.218], [-3.024, 3.54, 14.219], [-3.005, 0.693, 14.212], [-12.013, 3.465, 14.234], [-6.06, 3.622, 14.23], [-6.046, 0.721, 14.237], [-12.033, 0.69, 14.237], [-9.039, 3.546, 14.311], [-9.034, 0.707, 14.318], [-4.487, 2.152, 16.028], [-1.545, 4.932, 16.033], [-10.546, 2.121, 16.118], [-7.524, 4.974, 16.122], [-1.478, 2.134, 16.12], [-4.562, 4.958, 16.118], [-7.539, 2.126, 16.267], [-3.017, 0.706, 16.29], [-10.537, 4.963, 16.276], [-0.015, 3.544, 16.413], [-6.021, 3.542, 16.408], [-9.038, 0.707, 16.436], [-10.554, 2.123, 18.244], [-7.523, 4.969, 18.251], [-4.514, 2.123, 18.162], [-1.516, 4.968, 18.168], [-6.011, 0.709, 18.405], [-3.016, 3.543, 18.351], [-12.054, 0.705, 18.414], [-9.039, 3.546, 18.391], [-9.043, 0.706, 18.551], [-6.032, 3.534, 18.517], [-3.012, 0.708, 18.478], [0.001, 3.561, 18.522], [-7.521, 2.131, 20.255], [-4.506, 4.964, 20.246], [-1.529, 2.122, 20.246], [-10.546, 4.967, 20.265], [-10.548, 2.13, 20.415], [-7.532, 4.958, 20.419], [-4.517, 2.118, 20.35], [-1.517, 4.982, 20.361], [-9.042, 3.545, 20.567], [-6.019, 0.71, 20.565], [-3.013, 3.545, 20.54], [-0.014, 0.707, 20.581], [-1.505, 2.128, 22.388], [-10.547, 4.964, 22.408], [-7.536, 2.124, 22.385], [-4.516, 4.962, 22.388], [-9.034, 0.708, 22.583], [-6.039, 3.556, 22.544], [-3.002, 0.698, 22.542], [-12.048, 3.54, 22.599], [0.01, 0.715, 22.716], [-9.05, 3.543, 22.706], [-6.041, 0.696, 22.696], [-3.011, 3.54, 22.692], [-10.546, 2.131, 24.456], [-7.536, 4.972, 24.44], [-4.507, 2.134, 24.402], [-1.524, 4.942, 24.452], [-1.511, 2.136, 24.565], [-10.545, 4.957, 24.588], [-7.542, 2.118, 24.547], [-4.509, 4.954, 24.558], [-0.004, 3.545, 24.798], [-9.05, 0.706, 24.761], [-6.037, 3.54, 24.699], [-3.007, 0.708, 24.711]]}}], "notes_on_the_results": {"notes": ["at hole barriers under 0.02 eV the Fermi level is inside r²SCAN's own valence band, whose holes may hold the barrier up", "the learned potential has this contact's own cell up to 4% from r²SCAN's, so its choice of cells, and the strain energy that the interface energy rests on, are less sure"]}, "run_times": ["structure search with the learned potential PET-MAD, 2 runs (102 to 172 atoms): 631 to 826 s each on 16 vCPUs (AMD EPYC).", "r²SCAN relaxation in our DFT code (172 atoms): 547 s on 16 vCPUs (AMD EPYC).", "r²SCAN single point in our DFT code (172 atoms): 290 s on 60 vCPUs (AMD EPYC)."]}